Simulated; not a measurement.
{"formula": "FeNiGe4", "space_group": "I4/mcm", "property": "magnetocrystalline anisotropy and orbital moments", "method": {"name": "r²SCAN with spin–orbit coupling, in the projected form, by second variation, summed by tetrahedra", "program": "dft", "known_error": "On 20 ferromagnetic metals in our tests, given their measured structures and orders, it had the measured easy direction for 16 and the anisotropy constant within a factor of two for 10, but another order can reverse its sign. r²SCAN has no unique form for spins that can tilt. On 60 random magnets with small cells, in the DFT code but with smearing, older PAW data and coarser k-meshes, the spin–orbit part in its multicollinear form, which we trust less, differed from the projected form's by a median of 21%, and had the other sign for 6. In the projected form, second variation came within 10% of self-consistent runs for 56 of the 58 of those that had both."}, "notes": ["The anisotropy is for 0 K, and includes the dipolar energy. We haven't tested the orbital moments against measurements.", "The remaining notes are on the crystal's structure and ground state.", "r²SCAN puts the magnetic metals Cr, Fe and Co too low in energy beside many of their compounds, so one that has been made can seem unstable, most of all where that element is among its competing phases.", "r²SCAN can give a metal moments that are too large, or that the real one lacks, and can choose the wrong order."], "structure": {"cell": {"a": 5.777, "c": 10.377}, "sites": [["Fe", "4a", 0, 0, 0.25], ["Ni", "4c", 0, 0, 0], ["Ge", "16l", 0.1564, 0.6564, 0.1283]], "relaxed_in": "r²SCAN", "starting_structure": "a calculated one from the Alexandria database"}, "values": {"anisotropy_constant_MJ_per_m3": 0.56, "anisotropy_energy_meV_per_magnetic_atom": 0.3, "easy_axis": "c", "direction_is_clear_of_the_k_point_error": true, "orbital_moments_μB": {"spins along c": {"Fe": 0.046}, "spins along a": {"Fe": 0.041}}}, "ground_state": {"method": "r²SCAN", "program": "dft", "energy_above_hull_meV_per_atom": 178, "magnetic_order": "antiferromagnetic"}, "notes_on_the_results": {"notes": ["In the calculated order, spins are opposed in all of the Fe–Fe pairs at 4.09 Å and in all at 5.19 Å. The real crystal's pattern can be another.", "Spin–orbit coupling is added to the collinear state by second variation. In r²SCAN the spin moments within atomic spheres are Fe ±1.92 μB.", "The easy axis is c. Spins at right angles to it, along a, cost 0.304 meV per magnetic atom more, so K = 0.56 MJ/m³, to within about 0.03 from the k-points and how they are summed.", "In meV per magnetic atom, the energy along a less that along c is made of +0.275 from spin–orbit coupling in second variation with smearing, +0.024 from removing the smearing and +0.005 from the dipolar fields between the atoms (without a sample's shape). Half the change in each element's spin–orbit energy is Fe +0.169, Ni +0.056, Ge +0.043. That splits what two elements cause together equally between them, and would add up to the first part if second order were exact.", "Orbital moments are means over a site's atoms, projected on orthogonalised (Löwdin) atomic orbitals, in second variation, and positive where parallel to the atom's spin.", "The dipolar part is summed over the spin density of the run without spin–orbit coupling. It leaves out each atom's field on itself, taking an atom to be all the points that lie nearest to it. With touching spheres as the atoms, it would be +0.007 meV per magnetic atom, in place of +0.005.", "In its projected form, r²SCAN sees the spin density only along the direction that is being tested, so a tilt of the spins away from that direction has no exchange field.", "The finest k-mesh has 6,615 points. The directions' energies are summed on it by tetrahedra, which have no smearing but converge more slowly with the k-mesh. The density, the spin and orbital moments and the elements' shares have a Gaussian smearing of 0.1 eV. The PAW data and the cutoff, of 561 eV, are the defaults of the DFT code."]}, "run_times": {"this_property": ["r²SCAN single point (12 atoms, 245 k-points, spin-polarised): 98 s on 4 vCPUs (Intel Xeon).", "NumPy and SciPy, dipolar sum over the spin density: 16 s on 4 vCPUs (Intel Xeon).", "r²SCAN single point with force-theorem magnetic anisotropy, continued from the converged state, 2 runs (12 atoms, 245 k-points, spin-polarised): 8.4 min (1,960-point k-mesh for the non-self-consistent bands) and 21 min (6,615-point k-mesh for the non-self-consistent bands) on 4 vCPUs (Intel Xeon).", "Together these used 2.1 vCPU-hours."]}}